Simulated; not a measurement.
{"formula": "W2MoTe4Se2", "space_group": "P3m1", "property": "a calculation that gave no result", "of": {"calculation": "an absorption spectrum with spin–orbit coupling", "settings": {"gap": "HSE06", "wavelength": 589, "thickness": 500}}, "method": {"name": "an absorption spectrum with spin–orbit coupling, for the crystal as relaxed in r²SCAN+rVV10", "program": "dft"}, "notes": ["The remaining notes are on the crystal's structure and ground state.", "The ground state's two gaps alone don't show whether spin–orbit coupling has inverted the bands.", "With spin–orbit coupling a gap in r²SCAN+rVV10 is usually too narrow, unless the bands are inverted, so it needn't be nearer the real one than the gap without."], "caution": "The crystal's structure or ground state is in some doubt; see the notes after the results.", "structure": {"cell": {"a": 3.457, "c": 21.425}, "sites": [["W", "1a", 0, 0, 0], ["W", "1b", "1/3", "2/3", 0.3355], ["Mo", "1a", 0, 0, 0.6521], ["Te", "1a", 0, 0, 0.2499], ["Te", "1a", 0, 0, 0.421], ["Te", "1b", "1/3", "2/3", 0.0855], ["Te", "1b", "1/3", "2/3", 0.9145], ["Se", "1b", "1/3", "2/3", 0.5769], ["Se", "1b", "1/3", "2/3", 0.7272]], "relaxed_in": "r²SCAN+rVV10", "starting_structure": "a calculated one from the Alexandria database"}, "ground_state": {"method": "r²SCAN+rVV10", "program": "dft", "energy_above_hull_meV_per_atom": 75, "magnetic_order": "none"}, "notes_on_the_results": {"notes": ["The script that sets up and analyses its runs stopped with an error, which tells nothing about the crystal or the program.", "The remaining notes are on the crystal's structure and ground state.", "Another structure of this formula, one from the Materials Project in space group P3m1 too but with its atoms arranged differently, lies 23 meV per atom below the crystal.", "In r²SCAN+rVV10, a gap as narrow as this crystal's is often half the real one, or less."]}, "run_times": {"this_calculation": ["r²SCAN single point, 2 runs (9 atoms): 21 s (98 k-points) and 34 s (225 k-points) on 4 vCPUs (Intel Xeon).", "r²SCAN single point with band energies, 2 runs (9 atoms, 144 k-points): 18 s (bands at 10 k-points) and 73 s (bands at 78 k-points) on 4 vCPUs (Intel Xeon).", "r²SCAN+SOC single point with band energies (9 atoms, 144 k-points, with a search for the band edges over many further k-points): 73 s on 16 vCPUs (Intel Xeon).", "r²SCAN+SOC ground state and band symmetries (9 atoms, 128 k-points): 2.2 min on 16 vCPUs (Intel Xeon).", "r²SCAN+SOC single point with independent-particle optics (9 atoms, 225 k-points, 6,075-point k-mesh for the optics, 250 bands): 16 min on 16 vCPUs (Intel Xeon).", "r²SCAN single point with independent-particle optics (9 atoms, 225 k-points, 6,075-point k-mesh for the optics, 125 bands): 68 s on 16 vCPUs (AMD EPYC).", "Together these used 5.7 vCPU-hours."]}}